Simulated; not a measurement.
{"formula": "Sc2Cu3Ga4", "space_group": "Cmce", "property": "relaxed structure and formation energy", "method": {"name": "r²SCAN", "program": "dft", "known_error": "On alloys and other crystals with few anions or none in our tests, it missed measured formation enthalpies by 0.05 eV per atom and volumes by 1.5% on average. Its competing phases and elements may have used any of our builds. Put on one zero, their energies agreed within 0.13 meV per atom in nine of ten, but about one magnetic run in fifty ended in another state."}, "notes": ["A learned potential took the relaxation's first steps, and DFT finished it. No distortion of lower symmetry was looked for, except any that an order of spins or orbitals brings, so the crystal may be unstable against one.", "The hull is built from a list of measured and predicted phases of these elements, in the same method. Most of those were relaxed by a learned potential and then loosely by DFT, which in a few left the potential's cell as it was.", "In our tests the cohesive energies of 22 transition metals missed by 0.4 eV per atom on average, and a compound carries its elements' errors in proportion.", "The states at the Fermi level are averaged over about 0.1 eV.", "A label such as Cu1 counts that element's sites, in the structure's order.", "The formation energy is relative to hcp Sc (ferromagnetic in r²SCAN, unlike the real metal; the moments lower that metal by about 40 meV per Sc atom), fcc Cu and α-Ga.", "Our list of phases has no other structure of this formula, so none was compared."], "caution": "Some of these results are doubtful; see the notes after them.", "structure": {"cell": {"a": 5.375, "b": 14.434, "c": 7.209}, "sites": [["Sc", "8f", 0, 0.1053, 0.4008], ["Cu", "4a", 0, 0, 0], ["Cu", "8e", 0.25, 0.2634, 0.25], ["Ga", "8e", 0.25, 0.4355, 0.25], ["Ga", "8f", 0, 0.1762, 0.0177]], "relaxed_in": "r²SCAN", "before_relaxation": {"source": "a calculated one from the Alexandria database", "space_group": "Cmce", "cell": {"a": 5.447, "b": 14.538, "c": 7.288}, "sites": [["Sc", "8f", 0, 0.1051, 0.4014], ["Cu", "4a", 0, 0, 0], ["Cu", "8e", 0.25, 0.2636, 0.25], ["Ga", "8e", 0.25, 0.4364, 0.25], ["Ga", "8f", 0, 0.176, 0.0195]]}}, "values": {"formation_energy_eV_per_atom": -0.422, "energy_above_hull_meV_per_atom": 41, "cohesive_energy_eV_per_atom": 3.88, "band_gap_eV": 0.0, "states_at_fermi_level_per_eV_per_atom": 0.54, "unenhanced_sommerfeld_coefficient_mJ_per_K2_per_mol_of_atoms": 1.27, "density_g_per_cm3": 6.64, "volume_Å3_per_atom": 15.53, "magnetic_order": "none", "list_of_orders": [{"order": "parallel spins", "energy_meV_per_magnetic_atom": -1.2}, {"order": "no moments", "energy_meV_per_magnetic_atom": 0}], "dimensions_of_bonding": 3, "is_polar": false, "nearest_neighbours_Å": {"Cu–Ga": 2.43, "Sc–Cu": 2.86}, "neighbours": {"Sc": "7 Cu at 2.86 to 3.43 Å, 8 Ga at 2.91 to 3.27 Å and 3 Sc (1 at 3.36 and 2 at 3.46 Å)", "Cu1": "6 Ga (4 at 2.43 and 2 at 2.55 Å) and 6 Sc (4 at 3.17 and 2 at 3.26 Å) [icosahedron]", "Cu2": "5 Ga (1 at 2.48, 2 at 2.49 and 2 at 2.51 Å), 2 Cu at 2.69 Å and 4 Sc (2 at 2.86 and 2 at 3.43 Å)", "Ga1": "3 Cu (2 at 2.43 and 1 at 2.48 Å), 4 Ga (2 at 2.69 and 2 at 2.85 Å) and 4 Sc (2 at 2.91 and 2 at 3.00 Å)", "Ga2": "5 Cu (2 at 2.49, 2 at 2.51 and 1 at 2.55 Å), 2 Ga at 2.85 Å and 4 Sc (3 at 2.94 and 1 at 3.27 Å)"}, "lowest_mixture_of_other_formulas": [{"formula": "Sc2CuGa3", "space_group": "P3m1", "share_of_atoms": 0.625, "formation_energy_eV_per_atom": -0.629, "structure_is_by_analogy": true}, {"formula": "Cu3Ga", "space_group": "P6_3/mmc", "share_of_atoms": 0.194, "formation_energy_eV_per_atom": -0.105, "structure_is_from": "the Materials Project"}, {"formula": "ScCu6Ga6", "space_group": "Immm", "share_of_atoms": 0.181, "formation_energy_eV_per_atom": -0.277, "structure_is_from": "Alexandria"}], "energy_above_that_mixture_meV_per_atom": 41}, "notes_on_the_results": {"notes": ["The relaxed crystal is itself among the listed phases, one from Alexandria.", "This is the lowest state found from eight collinear starts. The list's distances and energies, per Sc, are from rougher runs with fewer k-points, on the structure relaxed from parallel spins. With the two compared states relaxed and with the full k-points, the lowest of them loses its moments."]}, "run_times": {"relaxation_and_ground_state": ["The learned potential PET-MAD, first guess at the structure, which DFT may not use (18 atoms): 16 s on 4 vCPUs (AMD EPYC).", "r²SCAN single point, 2 runs (18 atoms): 20 s (120 k-points, light settings) and 83 s (48 k-points, spin-polarised) on 4 vCPUs (Intel Xeon).", "r²SCAN single point, 11 runs: from 9 s (18 atoms, 120 k-points, spin-polarised, light settings) to 1.9 min (18 atoms, 320 k-points, spin-polarised) on 16 vCPUs, summing to 5.6 min.", "r²SCAN relaxation (18 atoms, 160 k-points, 5 steps): 25 s on 16 vCPUs (Intel Xeon).", "r²SCAN single point with band energies (18 atoms, 160 k-points, bands at 152 k-points): 16 s on 16 vCPUs (AMD EPYC).", "Together these used 1.8 vCPU-hours."]}}